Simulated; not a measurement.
{"material": "amorphous Al₄₉P₃₀B₂₁ oxide", "nominal_atomic_percent": {"Al": 17.5, "B": 7.5, "O": 64.29, "P": 10.71}, "how_its_cells_were_made": "The learned potential PET-MAD-S 1.6 cooled 6 melts of about 101 atoms (starting temperature 3500 to 4500 K) at 97 to 120 K/ps, with its pressure corrected to DFT's, to 45% of their starting temperature, and then to 300 K in a few ps. VASP, in r²SCAN+rVV10 without spin, then relaxed each glass's atoms and volume at 0 K. Springs kept the hot anions from pairing. So fast a quench leaves more disorder than a real glass has, and the composition may really crystallise or unmix.", "cells": 6, "density": {"method": "The volume that VASP's r²SCAN+rVV10 gave after the learned potential's quench.", "known_error": "It was 4% from the measured density (root mean square) in 45 oxide glasses and dense films.", "g_per_cm3": 2.52}, "thermal_conductivity": {"method": "Calculated by the harmonic theory of Allen and Feldman, in r²SCAN+rVV10 without spin, by our plane-wave PAW DFT code. That relaxed each cell's atoms again at its volume, to 0.003 eV/Å, and found its force constants by perturbation theory, at 500 eV and Γ. They were interpolated to 4×4×4 wavevectors, with the long-ranged forces of the Born charges. A mode's diffusivity sums its couplings to the others by the heat flux, and we gave that sum's delta function a Gaussian's standard deviation of 1.6 meV, which is four spacings of the lower half of the modes. The modes have Bose–Einstein statistics, and the structure is frozen at every temperature. Anharmonicity, the long free paths of sound waves, any electrons' heat and a film's interfaces are left out.", "known_error": "It usually reads low, and it failed its check on films. For about 55 bulk oxide glasses at room temperature, it gave a median 0.8 of the measured value, and 0.65 to 1.1 for eight in ten. About a quarter of those were measured as diffusivities, which we multiplied by our own heat capacities. For 19 oxide and nitride films the median was 0.8 too, but that range was 0.5 to 1.6, and it predicted the changes between one laboratory's films no better than assuming none. In–Zn and In–Ga–Zn oxides read 0.45 to 0.75, and no oxide of Hf or Zr could be checked. Other temperatures are nearly unchecked, and the cold values can be much lower still, as Si₃N₄'s was at 100 K.", "numerical_tests": "In tests on three to fourteen oxide cells each, other k-points, a higher cutoff or HSE06 moved the value at 300 K by under 2%. Twice the atoms moved Al₂O₃'s by 2%, and SiO₂'s by −1 ± 8%. VASP's force constants, with our own sum, agreed within 3% in two cells.", "cautions": ["Some of these results are doubtful; see the notes after them."], "at_300_k_w_per_m_k": 0.826, "its_standard_error_over_the_cells": 0.01, "by_cell_at_300_k_w_per_m_k": {"1": 0.796, "2": 0.835, "3": 0.824, "4": 0.891, "5": 0.808, "6": 0.799}, "thermal_diffusivity_at_300_k_mm2_per_s": 0.424, "by_temperature_w_per_m_k": {"100 K": 0.405, "150 K": 0.563, "200 K": 0.678, "250 K": 0.762, "300 K": 0.826, "400 K": 0.912, "500 K": 0.966, "600 K": 1.0}, "notes_on_the_results": {"cautions": ["In cell 2, some interpolated modes away from Γ are imaginary, and are left out."]}}, "minimum_thermal_conductivity": {"method": "Cahill and Pohl's formula, for comparison, with the speeds of sound from Voigt's averages of VASP's r²SCAN+rVV10 elastic constants. For those a learned potential proposed how the ions follow a strain.", "known_error": "For about 75 oxides and nitrides, the value at 300 K was a median 1.0 times the measured one, and 0.7 to 1.6 for eight in ten. Such cells' Young's moduli average about a fifth under the measured ones, so the speeds are probably a tenth low.", "longitudinal_and_transverse_speeds_km_per_s": [5.72, 3.32], "at_300_k_w_per_m_k": 1.1, "at_high_temperature_w_per_m_k": 1.3}, "thermodynamics": {"method": "Our harmonic sums over the same r²SCAN+rVV10 modes of our DFT code, at constant volume.", "known_error": "They weren't checked against measurements. They leave out anharmonicity, expansion, the glass transition and the configurational entropy.", "heat_capacity_j_per_g_k": {"100 K": 0.27, "150 K": 0.426, "200 K": 0.562, "250 K": 0.676, "300 K": 0.772, "400 K": 0.916, "500 K": 1.01, "600 K": 1.08}, "vibrational_entropy_at_300_k_j_per_k_and_mole_of_atoms": 13.9, "zero_point_energy_mev_per_atom": 105.0}, "vibrations": {"method": "Our sums over the same harmonic r²SCAN+rVV10 modes and Allen–Feldman diffusivities of our DFT code, with the cells pooled. A participation ratio is 1 where all atoms share a mode's energy equally.", "known_error": "They weren't checked against measurements. In four cells of various glasses, VASP's wavenumbers agreed within about 5 cm⁻¹ (root mean square). So small a cell describes the lowest band poorly, and overstates a localised mode's participation ratio.", "columns": ["per cent of the modes", "their mean diffusivity in mm²/s", "per cent of the conductivity at 300 K", "their mean participation ratio at Γ", "per cent of the infrared intensity at Γ, by the Born charges of every cell"], "by_wavenumber_per_cm": {"0 to 100": [5.7, 0.813, 18.2, 0.43, 0.2], "100 to 200": [11.9, 0.603, 27.3, 0.46, 0.7], "200 to 300": [11.7, 0.466, 19.2, 0.44, 1.9], "300 to 400": [11.2, 0.37, 13.1, 0.41, 4.1], "400 to 500": [10.5, 0.286, 8.3, 0.4, 8.5], "500 to 600": [8.6, 0.286, 5.7, 0.38, 6.8], "600 to 700": [9.3, 0.263, 4.6, 0.34, 7.6], "700 to 800": [7.2, 0.173, 1.9, 0.26, 8.3], "800 to 900": [3.3, 0.086, 0.3, 0.11, 4.3], "900 to 1000": [2.9, 0.063, 0.2, 0.08, 6.0], "1000 to 1100": [4.5, 0.096, 0.3, 0.1, 13.5], "1100 to 1200": [6.3, 0.186, 0.6, 0.15, 17.1], "1200 to 1300": [3.6, 0.235, 0.3, 0.13, 9.6], "1300 to 1400": [1.0, 0.082, 0.0, 0.06, 2.1], "1400 to 1500": [1.3, 0.113, 0.0, 0.05, 5.7], "1500 to 1600": [1.0, 0.078, 0.0, 0.04, 3.7]}}, "dielectric_response": {"method": "Perturbation theory in r²SCAN+rVV10 by our DFT code, on a shifted 2×2×2 mesh, with the ions' part from the harmonic modes at Γ. One soft mode can dominate that part in a cell, so these are medians over every cell.", "known_error": "These weren't themselves checked against measurements. In 356 oxide cells both constants were a median 2% above those of a method in VASP, whose static constant erred by about 25% against measured oxides. That one was 1.6 to 1.8 times too high for five of nine films with much La or Zr, and only 0.4 to 0.6 of the four highest measured constants, those of Nb₂O₅, SrTa₂O₆, LaLuO₃ and a bismuth borate.", "electronic_dielectric_constant": 2.36, "static_dielectric_constant": 5.3, "mean_born_charges_e": {"Al": 2.8, "B": 2.2, "O": -1.6, "P": 3.49}}, "run_times": ["r²SCAN+rVV10 relaxation, perturbation theory with a field and Allen–Feldman sums in our DFT code, 6 runs (100 to 101 atoms): 313 to 410 s each on 16 vCPUs (AMD EPYC)."]}